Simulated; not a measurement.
{"material": "amorphous SiO₂/largely crystalline HfO₂ with an oxide layer of Th, at 3.6×10¹⁴ cations/cm²", "family": "thinner and thicker dipole layers between amorphous silica and largely crystalline hafnia", "design": {"dopant": "Th", "codopant": null, "share": 50, "cations": 4}, "added_cations_1e14_per_cm2": {"Th": 3.63}, "method": "Learned potentials made this structure. NEP89 quenched the two films, and PET-MAD relaxed them, and then, with every mass set to 25 u, melted the middle of the stack at 5000 K, held it at 3200 K for 4.5 ps, cooled it to 1400 K in 9 ps and then to 100 K, and relaxed it. r²SCAN at 500 eV (PAW, Γ point, dipole correction) then relaxed it for up to 12 steps, towards 0.12 eV/Å. Atoms tagged 0 stayed where the potentials put them, and those tagged 2 moved as one body. The undoped stacks' and crystalline oxides' values were calculated beforehand in the DFT code, with the same PAW files. A threshold shift is the vacuum step of a blank, which is the same stack with a layer of HfO₂, less this stack's. The blank's layer has as many cations as this one. What HSE06 adds to the blank is taken from a blank with eight. No cell was tested for whether bonds still join the silica to the hafnia.", "check_against_measurements": "At this dose the method failed its check. With La, Al and Y, mean shifts from the blank were 0.165 V off, where predicting no shift gives 0.166, though the three came out in the measured order. From the stack with no layer, which wasn't the check's zero, they were 0.05 V off. The measured values were interpolated or scaled from other doses, and the other elements and quantities are unchecked at this one. No measured shift was compared for Th.", "limits": "There is no silicon channel, gate metal or fixed charge, and the layer was put at the interface by hand. The potentials have no explicit long-range electrostatics. PET-MAD's energies favour large dipoles more than r²SCAN's do, so it probably exaggerates differences between layers. The slab's free faces can set its gap. The melt's height is fixed by an assumed volume for each oxide, which the added thickness mostly repeats.", "note": "This is one small glass. Its step scatters from glass to glass by 0.6 to 1.2 V, depending on the layer, so only the mean of many is a prediction. A state's shares are as the DFT code divides it among the atoms, and another division would give other shares.", "zero_of_the_shifts": "The blank only adds HfO₂ to HfO₂, which should shift nothing, yet its vacuum step lies 0.21 ± 0.05 V from that of the stack with no layer, for an unknown cause. So the zero of these shifts is unsure by about that much, and those from the blank were mostly more negative than the measured ones.", "threshold_shift_of_all_cells_V": {"mean": -0.391, "standard_error": 0.071, "cells": 128, "mean_from_the_stack_with_no_layer": -0.178}, "r2SCAN": {"vacuum_step_hafnia_less_silica_eV": -0.995, "slab_gap_eV": 4.196, "highest_filled_state_shares": {"Si": 0.0, "O": 0.95, "Hf": 0.05, "Th": 0.0}, "lowest_empty_state_shares": {"Si": 0.02, "O": 0.45, "Hf": 0.32, "Th": 0.21}, "threshold_shift_V": -0.868, "largest_force_left_eV_per_angstrom": 0.05, "dopants": {"Th": {"effective_coordination_number": 5.39, "oxygen_bond_angstrom": 2.31, "share_of_its_oxygens_on_Si": 0.57, "share_of_its_oxygens_on_Hf": 0.62}}, "Si_O_Si_bridges": 42, "oxygens_on_one_Si": 12, "O_O_bonds": 0}, "structure_from_the_learned_potentials": {"cell_angstrom": [10.5, 10.5, 28.0], "elements": "Si O Si O O O O O O Si O O O O Si Si O Si O Si O O O O Si O Si Si O O Si O O Si Si Si O O O Si O Si O O O Si Si Si Si O O O O O O O O O O O Si Si O O Si O O Si O O O O Hf O O O O O O O O O O O Hf Hf Hf O Hf O O O O O Hf Hf O O Hf O Hf O O O Hf O O O O Hf Hf O O Hf O O O O Hf Hf O O Hf Hf O O Hf O O Hf O O O Hf Hf O O O Hf O Hf O Hf O Th O O O Th Th O Th O O O O", "tags": "111010101100101011100001100001100000100110101101111001101110001000011100111121222112111212221112212122221211222122212111211211122111122112212222111111111111", "positions_angstrom": [[4.752, 9.22, 11.808], [10.264, 0.996, 10.228], [1.338, 7.442, 10.407], [9.895, 1.526, 6.21], [6.285, 1.883, 12.35], [2.95, 8.216, 5.488], [3.815, 0.028, 12.155], [3.954, 6.67, 8.913], [5.278, 4.199, 12.511], [10.192, 0.826, 11.847], [7.539, 0.433, 5.442], [5.524, 9.154, 5.413], [0.214, 4.812, 13.113], [8.316, 4.594, 7.854], [7.697, 9.685, 11.37], [4.426, 3.384, 8.736], [2.496, 1.813, 13.578], [7.188, 4.596, 9.08], [1.838, 2.491, 10.473], [0.412, 2.685, 6.753], [1.203, 8.597, 7.4], [1.874, 0.763, 8.378], [1.94, 2.366, 6.337], [7.218, 6.071, 9.77], [7.853, 6.632, 11.161], [10.326, 4.081, 6.188], [7.068, 9.426, 5.884], [8.041, 10.284, 8.483], [0.317, 2.795, 8.382], [5.004, 8.898, 10.226], [4.578, 4.818, 13.83], [9.375, 7.399, 7.434], [2.1, 6.208, 6.983], [9.219, 7.242, 5.816], [4.06, 9.236, 6.143], [2.875, 1.327, 7.188], [10.225, 2.26, 12.648], [3.12, 4.274, 8.408], [8.546, 5.795, 5.491], [5.905, 3.123, 11.412], [6.316, 9.643, 12.289], [1.636, 7.568, 6.21], [8.111, 8.219, 10.946], [5.764, 4.244, 8.383], [7.165, 3.621, 10.442], [2.446, 0.214, 13.056], [8.265, 1.59, 6.319], [3.963, 8.275, 9.158], [10.261, 6.31, 12.609], [4.627, 2.994, 10.334], [7.489, 10.437, 9.972], [0.289, 7.352, 5.283], [3.415, 0.221, 6.144], [9.335, 5.976, 11.314], [2.545, 8.459, 9.996], [9.588, 9.929, 8.147], [7.061, 6.497, 12.543], [1.074, 0.06, 12.199], [8.838, 10.486, 12.22], [7.849, 1.303, 7.898], [10.303, 8.498, 8.197], [2.657, 5.803, 8.457], [1.594, 5.985, 9.681], [7.112, 9.356, 7.516], [8.732, 4.411, 6.31], [4.313, 8.902, 7.694], [8.168, 8.371, 5.282], [0.958, 1.704, 9.373], [2.344, 9.649, 14.23], [0.031, 8.101, 9.737], [4.19, 2.051, 7.834], [7.878, 3.098, 5.817], [4.214, 10.09, 17.0], [9.581, 7.156, 13.762], [1.052, 5.836, 18.958], [2.362, 0.712, 16.789], [0.934, 4.244, 22.717], [7.648, 9.29, 15.111], [4.435, 4.245, 22.717], [0.935, 9.494, 22.718], [9.687, 1.835, 20.708], [4.482, 0.588, 18.897], [0.843, 3.326, 15.397], [7.935, 9.493, 22.717], [8.209, 9.88, 16.896], [4.567, 4.782, 17.136], [6.268, 7.123, 18.595], [4.436, 9.493, 22.717], [2.787, 7.318, 18.514], [6.186, 9.811, 20.898], [6.184, 1.838, 20.708], [9.686, 9.81, 20.897], [7.998, 6.043, 19.088], [10.014, 6.011, 16.826], [2.802, 2.313, 15.706], [2.684, 8.343, 22.288], [4.432, 7.053, 22.655], [2.816, 6.114, 16.8], [9.686, 3.094, 22.29], [6.353, 0.348, 16.983], [4.436, 5.678, 21.187], [7.937, 4.244, 22.718], [7.938, 7.052, 22.658], [4.437, 1.804, 22.664], [9.707, 7.134, 18.442], [2.685, 4.562, 20.899], [1.003, 8.344, 18.84], [5.198, 6.163, 14.452], [9.686, 4.558, 20.895], [6.186, 3.093, 22.291], [9.686, 8.342, 22.289], [9.866, 8.636, 16.943], [0.935, 7.052, 22.662], [4.437, 0.431, 21.192], [2.68, 7.089, 20.704], [4.408, 5.837, 18.975], [0.936, 1.803, 22.663], [8.194, 1.812, 14.853], [9.525, 3.208, 14.406], [0.932, 9.826, 17.457], [2.687, 1.841, 20.709], [4.482, 1.182, 15.515], [1.0, 4.748, 17.201], [2.685, 3.095, 22.292], [0.828, 0.557, 19.071], [7.731, 8.449, 18.212], [9.828, 1.77, 18.652], [6.187, 4.561, 20.899], [6.186, 7.086, 20.706], [6.093, 1.631, 18.593], [4.376, 3.833, 15.141], [10.268, 3.502, 18.046], [7.991, 0.891, 18.969], [7.937, 0.428, 21.19], [0.935, 5.68, 21.188], [4.877, 8.998, 15.415], [9.818, 0.669, 16.948], [7.936, 1.802, 22.66], [0.937, 0.43, 21.191], [6.098, 6.134, 16.872], [7.938, 5.677, 21.188], [9.689, 7.086, 20.706], [6.185, 8.343, 22.287], [2.687, 9.814, 20.9], [7.57, 6.728, 14.702], [3.044, 5.199, 13.387], [1.101, 7.093, 11.979], [5.72, 3.35, 17.835], [6.381, 0.696, 14.336], [3.316, 7.679, 14.664], [2.583, 8.714, 16.872], [1.879, 3.638, 12.268], [2.82, 3.562, 17.264], [4.6, 8.398, 18.346], [4.166, 8.008, 12.633], [8.299, 4.673, 14.63]]}, "structure_after_r2SCAN": {"cell_angstrom": [10.5, 10.5, 28.0], "elements": "Si O Si O O O O O O Si O O O O Si Si O Si O Si O O O O Si O Si Si O O Si O O Si Si Si O O O Si O Si O O O Si Si Si Si O O O O O O O O O O O Si Si O O Si O O Si O O O O Hf O O O O O O O O O O O Hf Hf Hf O Hf O O O O O Hf Hf O O Hf O Hf O O O Hf O O O O Hf Hf O O Hf O O O O Hf Hf O O Hf Hf O O Hf O O Hf O O O Hf Hf O O O Hf O Hf O Hf O Th O O O Th Th O Th O O O O", "tags": "111010101100101011100001100001100000100110101101111001101110001000011100111121222112111212221112212122221211222122212111211211122111122112212222111111111111", "positions_angstrom": [[4.936, 9.033, 11.738], [10.348, 0.975, 10.267], [1.402, 7.474, 10.373], [9.895, 1.526, 6.21], [6.445, 1.735, 12.205], [2.95, 8.216, 5.488], [3.892, -0.254, 12.04], [3.954, 6.67, 8.913], [5.751, 4.186, 12.319], [10.32, 0.741, 11.874], [7.539, 0.433, 5.442], [5.524, 9.154, 5.413], [0.465, 4.767, 13.035], [8.316, 4.594, 7.854], [7.82, 9.605, 11.305], [4.426, 3.384, 8.736], [2.742, 1.48, 13.535], [7.215, 4.531, 9.055], [1.909, 2.5, 10.456], [0.412, 2.685, 6.753], [1.203, 8.597, 7.4], [1.874, 0.763, 8.378], [1.94, 2.366, 6.337], [7.255, 5.955, 9.831], [7.977, 6.587, 11.135], [10.326, 4.081, 6.188], [7.068, 9.426, 5.884], [8.041, 10.284, 8.483], [0.317, 2.795, 8.382], [5.155, 8.798, 10.146], [4.946, 4.588, 13.634], [9.375, 7.399, 7.434], [2.1, 6.208, 6.983], [9.219, 7.242, 5.816], [4.06, 9.236, 6.143], [2.875, 1.327, 7.188], [10.409, 2.143, 12.717], [3.12, 4.274, 8.408], [8.546, 5.795, 5.491], [6.099, 2.978, 11.265], [6.467, 9.507, 12.242], [1.636, 7.568, 6.21], [8.228, 8.162, 10.804], [5.764, 4.244, 8.383], [7.321, 3.411, 10.256], [2.575, -0.077, 12.996], [8.265, 1.59, 6.319], [4.013, 8.261, 9.145], [10.449, 6.244, 12.551], [4.711, 2.937, 10.317], [7.532, 10.441, 9.98], [0.289, 7.352, 5.283], [3.415, 0.221, 6.144], [9.457, 5.925, 11.296], [2.619, 8.49, 9.995], [9.588, 9.929, 8.147], [7.202, 6.552, 12.526], [1.155, -0.119, 12.198], [8.926, 10.419, 12.208], [7.849, 1.303, 7.898], [10.303, 8.498, 8.197], [2.657, 5.803, 8.457], [1.575, 6.024, 9.628], [7.112, 9.356, 7.516], [8.732, 4.411, 6.31], [4.313, 8.902, 7.694], [8.168, 8.371, 5.282], [0.993, 1.726, 9.383], [2.525, 9.352, 14.174], [0.088, 8.149, 9.738], [4.19, 2.051, 7.834], [7.878, 3.098, 5.817], [4.855, 9.797, 16.785], [9.805, 7.093, 13.712], [1.709, 5.543, 18.703], [3.011, 0.426, 16.639], [1.629, 3.975, 22.424], [8.205, 9.217, 14.878], [5.131, 3.975, 22.424], [1.63, 9.224, 22.425], [10.382, 1.566, 20.415], [5.165, 0.347, 18.652], [1.455, 3.254, 15.086], [8.631, 9.223, 22.424], [8.847, 9.734, 16.645], [5.196, 4.576, 16.729], [6.914, 6.868, 18.349], [5.132, 9.223, 22.424], [3.431, 7.038, 18.279], [6.882, 9.541, 20.605], [6.879, 1.568, 20.415], [10.382, 9.54, 20.604], [8.686, 5.803, 18.802], [10.755, 5.81, 16.518], [3.343, 2.009, 15.517], [3.38, 8.073, 21.995], [5.128, 6.783, 22.362], [3.412, 5.861, 16.532], [10.382, 2.824, 21.997], [6.924, 0.11, 16.734], [5.131, 5.408, 20.894], [8.633, 3.974, 22.425], [8.633, 6.782, 22.365], [5.132, 1.534, 22.372], [10.371, 6.872, 18.14], [3.381, 4.293, 20.606], [1.635, 8.064, 18.585], [5.489, 5.79, 14.568], [10.382, 4.288, 20.602], [6.881, 2.823, 21.998], [10.382, 8.073, 21.996], [10.458, 8.425, 16.721], [1.631, 6.782, 22.369], [5.132, 0.161, 20.899], [3.375, 6.819, 20.411], [5.066, 5.551, 18.65], [1.632, 1.533, 22.37], [8.635, 1.753, 14.92], [9.868, 3.214, 14.482], [1.564, 9.563, 17.208], [3.383, 1.571, 20.417], [5.003, 0.87, 15.291], [1.666, 4.487, 16.931], [3.381, 2.825, 21.999], [1.47, 0.303, 18.799], [8.279, 8.2, 17.814], [10.488, 1.533, 18.352], [6.882, 4.291, 20.607], [6.882, 6.816, 20.413], [6.73, 1.429, 18.295], [4.814, 3.422, 14.778], [10.789, 3.251, 17.61], [8.658, 0.645, 18.62], [8.632, 0.158, 20.897], [1.631, 5.41, 20.895], [5.406, 8.641, 15.181], [10.524, 0.454, 16.647], [8.631, 1.532, 22.367], [1.633, 0.161, 20.898], [6.811, 5.861, 16.658], [8.633, 5.408, 20.895], [10.384, 6.816, 20.413], [6.881, 8.073, 21.995], [3.382, 9.545, 20.608], [7.803, 6.742, 14.642], [3.432, 5.04, 13.22], [1.241, 7.097, 11.938], [6.282, 3.084, 17.423], [6.901, 0.588, 14.181], [3.655, 7.412, 14.529], [3.215, 8.433, 16.682], [2.084, 3.414, 12.398], [3.439, 3.322, 17.02], [5.24, 8.125, 18.124], [4.451, 7.739, 12.503], [8.606, 4.625, 14.534]]}, "run_times": ["melt and quench of 2 cells with the learned potential PET-MAD, 64 runs (156 atoms): 2,173 to 4,870 s each on 4 vCPUs (AMD EPYC, Intel Xeon).", "r²SCAN relaxation, 128 runs (156 atoms): 116 to 802 s each on 16 vCPUs (AMD EPYC, Intel Xeon).", "HSE06 single point, 4 runs (156 atoms): 356 to 681 s each on 16 vCPUs (AMD EPYC, Intel Xeon)."]}